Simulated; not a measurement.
{"formula": "ZrBi2", "space_group": "C2/m", "property": "electric field gradients and quadrupole couplings", "method": {"name": "r²SCAN+rVV10", "program": "dft", "known_error": "In our tests on 74 crystals, 83 quadrupole couplings of various elements lay typically 10% from the measured ones, and within 25% four times in five, though small ones can be far off."}, "notes": ["The gradients are for atoms at rest. Vzz is the tensor's principal value of largest size. A coupling is the size of eQVzz/h, for the isotope's tabulated quadrupole moment Q (Stone, IAEA, INDC(NDS)-0833, 2021, and for Bi arXiv:2503.19488). A site's number counts its element's sites in the structure's order. The gradients are calculated with harder PAW data than usual, which can change the gradients at elements other than Bi by about a tenth.", "Spin–orbit coupling is left out, which can move the gradients at and beside Bi. In our tests it moved some heavy elements' by next to nothing, and Bi's in Bi₂Se₃ by over half."], "caution": "Some of these results are doubtful; see the notes after them.", "structure": {"cell": {"a": 10.804, "b": 4.028, "c": 8.214, "beta": 113.59}, "sites": [["Zr", "4i", 0.1592, 0, 0.1673], ["Bi", "4i", 0.1584, 0, 0.5481], ["Bi", "4i", 0.4373, 0, 0.149]], "relaxed_in": "r²SCAN+rVV10", "starting_structure": "a calculated one from the Alexandria database"}, "values": {"sites": {"Zr": {"Vzz_1e21_V_per_m2": -5.33, "asymmetry": 0.47, "isotope": "91Zr", "quadrupole_coupling_size_MHz": 22.7, "highest_NQR_line_MHz": 6.54}, "Bi1": {"Vzz_1e21_V_per_m2": -60.5, "asymmetry": 0.62, "Vzz_axis": "at 43° to its shortest bond (to Zr)", "isotope": "209Bi", "quadrupole_coupling_size_MHz": 618, "highest_NQR_line_MHz": 99.7}, "Bi2": {"Vzz_1e21_V_per_m2": 43.8, "asymmetry": 0.33, "Vzz_axis": "at 57° to its shortest bond (to Zr)", "isotope": "209Bi", "quadrupole_coupling_size_MHz": 447, "highest_NQR_line_MHz": 73.9}}}, "ground_state": {"method": "r²SCAN+rVV10", "program": "dft", "energy_above_hull_meV_per_atom": 35, "magnetic_order": "none"}, "notes_on_the_results": {"notes": ["By Löwdin's projections, Bi1's p orbital along the axis of Vzz holds 1.27 electrons, and the two across it 1.00 each on average; Bi2's p orbital along the axis of Vzz holds 1.04 electrons, and the two across it 1.24 each on average. These counts move charge from anions to cations, so they compare only between sites with like neighbours, and to about 0.03 electron. In our tests such counts followed large changes of a gradient, but not always those of about 10%.", "At Zr, a coarser mesh of k-points may change the gradient by up to a quarter, or by 0.04 × 10²¹ V/m² where it is small.", "The remaining notes are on the crystal's structure and ground state.", "The crystal lies 35 meV per atom above another structure of this formula, one from the Materials Project in space group Pnnm."]}, "run_times": {"this_property": ["r²SCAN+rVV10 single point with electric field gradients, 2 runs (6 atoms, 800 eV cutoff): 64 s (2,800 k-points) and 65 s (1,152 k-points) on 16 vCPUs.", "r²SCAN+rVV10 single point (6 atoms, 576 k-points): 26 s on 16 vCPUs (Intel Xeon).", "Together these used 41 vCPU-minutes."]}}